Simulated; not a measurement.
{"formula": "MoFeRuZn", "space_group": "F-43m", "property": "relaxed structure and formation energy", "method": {"name": "r²SCAN", "program": "dft", "known_error": "On magnetic metals in our tests, it missed measured formation enthalpies by 0.08 eV per atom and volumes by 2% on average. Its competing phases and elements may have used any of our builds. Put on one zero, their energies agreed within 0.13 meV per atom in nine of ten, but about one magnetic run in fifty ended in another state."}, "notes": ["A learned potential took the relaxation's first steps, and DFT finished it. No distortion of lower symmetry was looked for, except any that an order of spins or orbitals brings, so the crystal may be unstable against one.", "The hull is built from a list of measured and predicted phases of these elements, in the same method. Most of those were relaxed by a learned potential and then loosely by DFT, which in a few left the potential's cell as it was.", "In our tests the cohesive energies of 22 transition metals missed by 0.4 eV per atom on average, and a compound carries its elements' errors in proportion.", "The states at the Fermi level are averaged over about 0.1 eV.", "Our list of phases has no other structure of this formula, so none was compared.", "r²SCAN puts the magnetic metals Cr, Fe and Co too low in energy beside many of their compounds, so one that has been made can seem unstable, most of all where that element is among its competing phases. In our tests, the formation energies of CoSb, Co₂P, Zr₂Co, HfCo₂, FeGe, FeSi and Cr₃Si lay about 0.1 to 0.2 eV per atom above measured ones, but those of Pt's alloys with Cr or Fe (CrPt₃, FePt, FePt₃ and Fe₃Pt) lay about as far below.", "r²SCAN can give a metal moments that are too large, or that the real one lacks, and can choose the wrong order."], "caution": "Some of these results are doubtful; see the notes after them.", "structure": {"cell": {"a": 6.019}, "sites": [["Mo", "4a", 0, 0, 0], ["Fe", "4c", 0.25, 0.25, 0.25], ["Ru", "4d", 0.75, 0.75, 0.75], ["Zn", "4b", 0.5, 0.5, 0.5]], "relaxed_in": "r²SCAN", "before_relaxation": {"source": "a calculated one from the Open Quantum Materials Database", "space_group": "F-43m", "cell": {"a": 5.985}, "sites": [["Mo", "4a", 0, 0, 0], ["Fe", "4c", 0.25, 0.25, 0.25], ["Ru", "4d", 0.75, 0.75, 0.75], ["Zn", "4b", 0.5, 0.5, 0.5]]}}, "values": {"formation_energy_eV_per_atom": 0.047, "energy_above_hull_meV_per_atom": 127, "cohesive_energy_eV_per_atom": 4.47, "band_gap_eV": 0.0, "states_at_fermi_level_per_eV_per_atom": 0.72, "unenhanced_sommerfeld_coefficient_mJ_per_K2_per_mol_of_atoms": 1.69, "density_g_per_cm3": 9.69, "volume_Å3_per_atom": 13.63, "magnetic_order": "antiferromagnetic", "kind_of_order_is_decided_in_this_method": true, "net_moment_μB_per_formula_unit": 0.0, "dimensions_of_bonding": 3, "is_polar": false, "nearest_neighbours_Å": {"Fe–Zn": 2.61, "Mo–Fe": 2.61, "Mo–Ru": 2.61}, "neighbours": {"Mo": "4 Fe at 2.61 Å, 4 Ru at 2.61 Å and 6 Zn at 3.01 Å", "Fe": "4 Mo at 2.61 Å, 4 Zn at 2.61 Å and 6 Ru at 3.01 Å", "Ru": "4 Mo at 2.61 Å, 4 Zn at 2.61 Å and 6 Fe at 3.01 Å", "Zn": "4 Fe at 2.61 Å, 4 Ru at 2.61 Å and 6 Mo at 3.01 Å"}, "lowest_mixture_of_other_formulas": [{"formula": "MoRu2Zn", "space_group": "Fm-3m", "share_of_atoms": 0.4, "formation_energy_eV_per_atom": -0.112, "structure_is_by_analogy": true}, {"formula": "Fe", "share_of_atoms": 0.25}, {"formula": "RuZn3", "space_group": "I4/mmm", "share_of_atoms": 0.2, "formation_energy_eV_per_atom": -0.175, "structure_is_from": "the Materials Project"}, {"formula": "Mo", "share_of_atoms": 0.15}], "energy_above_that_mixture_meV_per_atom": 127}, "notes_on_the_results": {"notes": ["The formation energy is relative to bcc Mo, ferromagnetic bcc Fe, hcp Ru and hcp Zn.", "In its magnetic order, a distortion strains the crystal by up to 0.4%, which is averaged out in the structure that is given."]}, "run_times": {"relaxation_and_ground_state": ["The learned potential PET-OMat, first guess at the structure, which DFT may not use (4 atoms): 8 s on 4 vCPUs (AMD EPYC).", "r²SCAN single point, 9 runs: from 5 s (4 atoms, 9×9×9 k-mesh, light settings) to 51 s (8 atoms, 768 k-points, spin-polarised) on 4 vCPUs (Intel Xeon), summing to 2.5 min.", "r²SCAN relaxation, 3 runs (4 atoms): from 8 s (9×9×9 k-mesh, 5 steps) to 18 s (16×16×16 k-mesh, 4 steps) on 4 vCPUs (Intel Xeon), summing to 42 s.", "r²SCAN relaxation, 2 runs (spin-polarised): 14 s (4 atoms, 16×16×16 k-mesh, 4 steps) and 20 s (8 atoms, 288 k-points, 6 steps) on 16 vCPUs (Intel Xeon).", "r²SCAN single point with band energies (8 atoms, 768 k-points, bands at 207 k-points, spin-polarised): 13 s on 16 vCPUs (AMD EPYC).", "Together these used 26 vCPU-minutes."]}}